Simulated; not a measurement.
{"formula": "Rb3VF6", "space_group": "P-1", "property": "relaxed structure and formation energy", "method": {"name": "r²SCAN+U (U = 1 eV on V)", "program": "dft", "known_error": "On oxides and halides with a U in our tests, it missed measured formation enthalpies by 0.03 eV per atom and volumes by 1% on average. Its competing phases and elements may have used any of our builds. Put on one zero, their energies agreed within 0.13 meV per atom in nine of ten, but about one magnetic run in fifty ended in another state."}, "notes": ["A learned potential took the relaxation's first steps, and DFT finished it. No distortion of lower symmetry was looked for, except any that an order of spins or orbitals brings, so the crystal may be unstable against one.", "The hull is built from a list of measured and predicted phases of these elements, in the same method. Most of those were relaxed by a learned potential and then loosely by DFT, which in a few left the potential's cell as it was.", "The energies of the metals with a U, and of O₂, F₂ and Cl₂, each have a shift that is fitted to measured formation enthalpies.", "In our tests on fluorides of Cr and Co, the method favoured the metal's higher valence by about 0.2 eV per metal atom, which bears on the energy above the hull.", "A label such as Rb1 counts that element's sites, in the structure's order.", "The formation energy is relative to bcc Rb, V's fitted energy and F₂'s fitted energy.", "In our tests on five chlorides and bromides, the gap in r²SCAN with a U was up to 1.5 eV too narrow. We have tested no fluoride, whose gap may be several eV too narrow.", "r²SCAN+U can choose the wrong magnetic order, or give one to a crystal that really has none."], "caution": "Some of these results are doubtful; see the notes after them.", "structure": {"cell": {"a": 6.269, "b": 6.482, "c": 6.263, "alpha": 89.79, "beta": 119.73, "gamma": 118.41}, "sites": [["Rb", "1a", 0, 0, 0], ["Rb", "2i", 0.5032, 0.2675, 0.7531], ["V", "1g", 0, 0.5, 0.5], ["F", "2i", 0.0174, 0.3578, 0.7777], ["F", "2i", 0.0612, 0.7871, 0.6803], ["F", "2i", 0.4249, 0.6647, 0.6758]], "relaxed_in": "r²SCAN+U (U = 1 eV on V)", "before_relaxation": {"source": "a calculated one from the Alexandria database", "space_group": "P-1", "cell": {"a": 6.382, "b": 6.488, "c": 6.49, "alpha": 90.08, "beta": 119.45, "gamma": 118.48}, "sites": [["Rb", "1a", 0, 0, 0], ["Rb", "2i", 0.4973, 0.2668, 0.7407], ["V", "1g", 0, 0.5, 0.5], ["F", "2i", 0.0349, 0.3684, 0.7815], ["F", "2i", 0.0533, 0.792, 0.6717], ["F", "2i", 0.4262, 0.6795, 0.6642]]}}, "values": {"formation_energy_eV_per_atom": -3.146, "energy_above_hull_meV_per_atom": 0, "band_gap_eV": 1.88, "gap_is_direct": false, "least_direct_gap_eV": 1.89, "density_g_per_cm3": 3.78, "volume_Å3_per_atom": 18.52, "magnetic_order": "ferromagnetic", "kind_of_order_is_decided_in_this_method": false, "net_moment_μB_per_formula_unit": 2.0, "dimensions_of_bonding": 3, "is_polar": false, "nearest_neighbours_Å": {"V–F": 1.94, "Rb–F": 2.68}, "neighbours": {"Rb1": "6 F (2 at 2.68, 2 at 2.69 and 2 at 2.71 Å) [RbF₆ octahedron, angles 83 to 97°]", "Rb2": "9 F at 2.81 to 3.43 Å [2 more F at 3.70 to 3.76 Å]", "V": "6 F (2 at 1.94, 2 at 1.95 and 2 at 1.96 Å) [VF₆ octahedron]", "F1": "1 V at 1.94 Å and 4 Rb (3 at 2.69 to 2.91 and 1 at 3.43 Å)", "F2": "1 V at 1.95 Å and 4 Rb at 2.71 to 3.39 Å", "F3": "1 V at 1.96 Å and 4 Rb (3 at 2.68 to 2.94 and 1 at 3.38 Å)"}, "shortest_distances_of_other_pairs_Å": {"Rb–V": 3.78, "Rb–Rb": 3.87}, "lowest_mixture_of_other_formulas": [{"formula": "Rb2VF5", "space_group": "P4/mmm", "share_of_atoms": 0.8, "formation_energy_eV_per_atom": -3.19, "structure_is_by_analogy": true}, {"formula": "RbF", "space_group": "Fm-3m", "share_of_atoms": 0.2, "formation_energy_eV_per_atom": -2.881, "structure_is_from": "the Materials Project"}], "energy_above_that_mixture_meV_per_atom": -18}, "notes_on_the_results": {"notes": ["The lowest orders that were compared lie within 1 meV per magnetic atom of each other, so in this method the crystal would order only below about 10 K, if at all, unless other pairs of spins couple more strongly.", "Another structure of this formula, one built by analogy in space group P2_1/c, lies 1 meV per atom below the crystal, which counts as a tie, and has nearly the same volume.", "The magnetic order is undecided, since the lowest states are too close to rank with confidence.", "Occupations of the d shells' natural orbitals, out of 1 for each spin, with U = 1 eV on V: V, majority 0.99 × 2, 0.20 × 2, 0.11 and minority 0.18 × 2, 0.09, 0.07 × 2.", "The electrons with a U may settle in several states, and this is the lowest that a search found in this cell.", "The band gap is indirect, from the zone-boundary point k = (−0.5, 0.5, 0.5) to Γ. Both edges of the gap belong to the majority spin. The least direct gap within one spin lies at the zone-boundary point k = (−0.5, 0.5, 0.5). Here k is in the reciprocal axes of the conventional cell."]}, "run_times": {"relaxation_and_ground_state": ["The learned potential PET-OMat, first guess at the structure, which DFT may not use (10 atoms): 5 s on 4 vCPUs (AMD EPYC).", "r²SCAN+U single point, 9 runs (10 atoms): from 9 s (3×3×3 k-mesh, spin-polarised, light settings) to 33 s (48 k-points, spin-polarised) on 4 vCPUs (Intel Xeon), summing to 3.0 min.", "r²SCAN+U single point, 8 runs (20 atoms, spin-polarised): from 6 s (24 k-points, light settings) to 50 s (105 k-points) on 16 vCPUs (Intel Xeon), summing to 2.2 min.", "r²SCAN+U search for the lowest filling of the orbitals, 2 runs (10 atoms, 3×3×3 k-mesh, spin-polarised, light settings): 12 s to 3.2 min each on 4 vCPUs (Intel Xeon).", "r²SCAN+U relaxation, 4 runs (10 atoms, spin-polarised): from 12 s (48 k-points, 3 steps) to 36 s (6×6×6 k-mesh, 2 steps) on 16 vCPUs (Intel Xeon), summing to 95 s.", "r²SCAN+U single point with band energies, 2 runs (10 atoms, 210 k-points, spin-polarised): 19 s (bands at 53 k-points) and 31 s (bands at 230 k-points) on 16 vCPUs (Intel Xeon).", "Together these used 1.7 vCPU-hours."]}}